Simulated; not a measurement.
{"formula": "HgCdO2", "space_group": "R-3m", "property": "point defect", "of": {"defect": "Er on Hg's site"}, "method": {"name": "HSE06 supercell at one k-point, with the atoms held where r²SCAN left them after a search in PBEsol, and corrected for its size, with the 4f electrons of Er held in the core, as many as Er³⁺ has", "program": "VASP 6.6.1, with our DFT code for the band gap and the permittivities, and pydefect 0.10.1 for the correction", "known_error": "This sort of defect wasn't checked systematically, but donors' levels deeper than 0.1 eV were 0.3 eV from measured ones on average, and anion vacancies' 0.5 eV; any level at which the 4f shell of Er gains or loses an electron is missing, and so is any charge that needs one."}, "notes": ["Charges from +1 to −1 were calculated, in a supercell of 48 atoms whose images lie 9.6 Å apart. There, at one mean-value k-point, away from Γ, VASP relaxed eight defect structures with PBEsol, and then, with r²SCAN, the best at each charge that the defect held. A relaxation stops, often at its first step in the second functional, once it is predicted to gain under 4 meV more in the first or 8 meV in the second, and that gain is counted. One that runs out of steps may have up to 50 meV left. The size correction (after Kumagai and Oba) uses a static permittivity of 7.4 to 10.5 by axis.", "Only the nearest neighbours are listed, so longer bonds may be left out.", "The remaining notes are on the crystal's structure and ground state.", "The gap of an oxide of Zn, Cd, In or tetravalent Sn in r²SCAN is often half the real one."], "caution": "Some of these results are doubtful; see the notes after them.", "values": {"host_band_gap_eV": 1.92, "stable_charges": [1, 0], "transition_levels": [{"charges": "+1/0", "above_valence_band_eV": 1.2, "below_conduction_band_eV": 0.72}]}, "structure": {"cell": {"a": 3.49, "c": 18.682}, "sites": [["Hg", "3a", 0, 0, 0], ["Cd", "3b", 0, 0, 0.5], ["O", "6c", 0, 0, 0.1057]], "relaxed_in": "r²SCAN", "starting_structure": "a calculated one from the Materials Project"}, "ground_state": {"method": "r²SCAN", "program": "our DFT code", "energy_above_hull_meV_per_atom": 0, "magnetic_order": "none"}, "notes_on_the_results": {"notes": ["VASP then ran HSE06 on two of the defect's structures and on the perfect cell, with the atoms held. Those are the states that were stable in r²SCAN or might become so, and the hybrid hasn't tested any other charge. The valence-band top is the perfect cell's highest level, moved by r²SCAN's step from its k-point to the true top, and the gap of 1.9 eV is HSE06's by our DFT code. These values leave out spin–orbit coupling, which widens the ground state's gap by 0.04 eV.", "As the Fermi level rises through the gap, the defect's charge goes from +1 to 0. (+1/0) lies 1.20 eV above the valence-band top and 0.72 eV below the conduction-band bottom. No negative state was found to be stable in the gap.", "Counting from the valence-band top, the study from r²SCAN's energies, in the same gap, has (+1/0) at 1.09 eV.", "At a charge of +1, it has 2 O at 1.98 Å, where Hg had 2 O at 1.97 Å, and lies 0.9 Å off the site. At a charge of 0, with one unpaired electron and 55% of the atoms' spin on one Hg and two O, it has 4 O at 2.10 to 2.27 Å, where Hg had 2 O at 1.97 Å, and lies 1.1 Å off the site, and 2 O atoms have moved 0.9 to 1.0 Å towards the defect's site.", "The 4f electrons of Er are held in the core, so any band edge, level or trapping that they would bring is left out. At a charge of −1 the extra electrons spread widely from each of the search's usual starting structures that settled in PBEsol, whose conduction band lies too low. So two distorted starting structures were relaxed again at a k-point where that band lies 0.75 eV higher. None gave a settled structure with those electrons localised in the gap. A DX centre isn't ruled out."]}, "run_times": {"this_property": ["Our DFT code, HSE06 single point (4 atoms, 256 k-points): 15 s on 16 vCPUs (AMD EPYC).", "Our DFT code, r²SCAN single point with band energies (4 atoms, 432 k-points, bands at 4 k-points): 5 s on 4 vCPUs (AMD EPYC).", "Our DFT code, r²SCAN DFPT Γ-point phonons, permittivity and Born charges with their ground state (4 atoms, 432 k-points, 1,372-point k-mesh for the density and further k-points of its own for the field's response): 41 s on 16 vCPUs (AMD EPYC).", "pydefect, finite-size charge corrections, 8 runs: 2 to 3 s each on 4 vCPUs (AMD EPYC), summing to 19 s.", "Its runs, timed or not, include those on the perfect crystal, and the semilocal search for the defect's structures."]}}